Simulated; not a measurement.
{"material": "amorphous SiO₂/largely crystalline HfO₂ with an oxide layer of 75% Mo and 25% Ge", "family": "dipole layers between amorphous silica and largely crystalline hafnia", "design": {"dopant": "Ge", "codopant": "Mo", "share": 75}, "added_cations_1e14_per_cm2": {"Ge": 1.81, "Mo": 5.44}, "method": "Learned potentials made this structure. NEP89 quenched the two films, and PET-MAD relaxed them, and then, with every mass set to 25 u, melted the middle of the stack at 5000 K, held it at 3200 K for 4.5 ps, cooled it to 1400 K in 9 ps and then to 100 K, and relaxed it. r²SCAN at 500 eV (PAW, Γ point, dipole correction) then relaxed it for up to 12 steps, towards 0.12 eV/Å. Atoms tagged 0 stayed where the potentials put them, and those tagged 2 moved as one body. The undoped stacks' and crystalline oxides' values were calculated beforehand in the DFT code, with the same PAW files. A threshold shift is the vacuum step of a blank, which is the same stack with a layer of HfO₂, less this stack's.", "check_against_measurements": "This method missed its check: for six elements, differences between mean shifts were 0.32 V off, where 0.25 was allowed and predicting no change gives 0.44. That supports a large change's direction, and not its size. The other quantities are unchecked. No measured shift was compared for Ge. No measured shift was compared for Mo.", "limits": "There is no silicon channel, gate metal or fixed charge, and the layer was put at the interface by hand. The potentials have no explicit long-range electrostatics. PET-MAD's energies favour large dipoles more than r²SCAN's do, so it probably exaggerates differences between layers. The slab's free faces can set its gap. The melt's height is fixed by an assumed volume for each oxide, which the added thickness mostly repeats.", "note": "This is one small glass. Its step scatters from glass to glass by 0.6 to 1.2 V, depending on the layer, so only the mean of many is a prediction. A state's shares are as the DFT code divides it among the atoms, and another division would give other shares.", "zero_of_the_shifts": "The blank only adds HfO₂ to HfO₂, which should shift nothing, yet its vacuum step lies 0.26 ± 0.05 V from that of the stack with no layer, for an unknown cause. So the zero of these shifts is unsure by about that much, and those from the blank were mostly more negative than the measured ones. This layer's mean shift is negative from the blank and positive from the stack with no layer, so the calculation doesn't show which way it moves a threshold.", "threshold_shift_of_all_cells_V": {"mean": -0.179, "standard_error": 0.084, "cells": 123, "mean_from_the_stack_with_no_layer": 0.086}, "r2SCAN": {"vacuum_step_hafnia_less_silica_eV": -1.433, "slab_gap_eV": 2.658, "highest_filled_state_shares": {"O": 0.95, "Si": 0.0, "Hf": 0.05, "Mo": 0.0, "Ge": 0.0}, "lowest_empty_state_shares": {"O": 0.38, "Si": 0.0, "Hf": 0.05, "Mo": 0.58, "Ge": 0.0}, "threshold_shift_V": -0.206, "largest_force_left_eV_per_angstrom": 0.078, "dopants": {"Ge": {"effective_coordination_number": 4.42, "oxygen_bond_angstrom": 1.785, "share_of_its_oxygens_on_Si": 0.11, "share_of_its_oxygens_on_Hf": 0.78}, "Mo": {"effective_coordination_number": 3.83, "oxygen_bond_angstrom": 1.774, "share_of_its_oxygens_on_Si": 0.19, "share_of_its_oxygens_on_Hf": 0.5}}, "Si_O_Si_bridges": 45, "oxygens_on_one_Si": 6, "O_O_bonds": 0}, "HSE06_on_that_structure": {"vacuum_step_hafnia_less_silica_eV": -1.544, "slab_gap_eV": 3.742}, "structure_from_the_learned_potentials": {"cell_angstrom": [10.5, 10.5, 30.0], "elements": "O O Si O Si O Si O O O O Si O Si O O Si O O O O O O Si O O O O Si O O O Si Si Si O O Si O O Si O Si O O Si Si O O Si O Si Si O Si Si O O O O O O O O O O O Si O O Si Si O O Hf Hf O O O Hf Hf O O O O Hf Hf O Hf O Hf Hf O O O O O O O Hf Hf O O O O O O O O O Hf Hf O O O Hf Hf O O Hf O Hf O O O O Hf O Hf Hf O Hf Hf O O O O O Hf O Hf O O O Mo O O O Mo O O O Mo O O O O O O O Mo O O O Mo O Ge O O Ge O O O Mo", "tags": "000011001110110101010000001100001000010110110011101011110100011001001010111221221112122122212111212211112111122112121222212221112221122212121221111111111111111111111111111111", "positions_angstrom": [[2.664, 7.051, 7.269], [5.564, 3.476, 7.741], [6.219, 0.589, 6.771], [2.446, 10.055, 8.681], [5.419, 4.304, 11.334], [5.945, 0.465, 10.233], [6.163, 3.412, 6.24], [1.375, 8.033, 5.236], [9.92, 8.152, 11.379], [6.774, 6.842, 9.857], [0.245, 10.181, 9.949], [8.824, 4.387, 7.058], [5.059, 5.869, 11.51], [6.303, 2.916, 13.722], [7.292, 1.156, 7.883], [0.621, 5.653, 10.99], [5.41, 6.345, 5.747], [4.098, 7.201, 9.542], [6.736, 7.254, 5.437], [8.228, 9.846, 9.906], [0.376, 8.959, 7.488], [8.032, 5.595, 7.738], [9.531, 3.603, 8.298], [0.558, 3.048, 8.32], [3.46, 4.846, 8.319], [6.916, 9.828, 6.036], [3.447, 8.93, 14.113], [7.44, 2.308, 12.706], [0.179, 8.973, 5.889], [4.008, 6.889, 5.053], [3.392, 2.081, 8.341], [5.607, 4.732, 5.423], [0.495, 4.039, 11.172], [7.649, 8.38, 6.228], [3.836, 6.4, 8.196], [9.908, 4.815, 5.918], [5.872, 1.86, 5.774], [9.536, 9.659, 10.885], [5.21, 6.528, 7.345], [1.303, 7.815, 9.637], [8.039, 3.005, 11.361], [7.77, 8.082, 7.838], [5.353, 7.144, 10.566], [9.414, 6.709, 9.391], [9.162, 8.438, 5.59], [3.307, 0.58, 7.718], [7.951, 6.805, 8.77], [6.706, 7.372, 18.39], [8.178, 1.906, 10.197], [0.934, 4.253, 5.812], [9.487, 3.653, 11.562], [4.21, 3.451, 8.604], [7.393, 0.698, 9.489], [5.599, 1.869, 14.7], [1.094, 9.251, 8.906], [5.384, 10.155, 11.539], [0.987, 2.714, 5.19], [4.568, 3.53, 10.195], [1.383, 4.032, 7.341], [1.86, 5.415, 5.179], [4.829, 0.07, 7.467], [1.023, 3.196, 9.874], [6.331, 10.306, 12.878], [2.594, 0.757, 6.263], [7.766, 3.491, 6.259], [5.179, 3.622, 12.784], [0.278, 0.039, 5.383], [2.464, 6.873, 5.649], [5.345, 8.566, 11.293], [0.528, 1.597, 7.572], [0.098, 7.048, 10.401], [1.073, 1.298, 6.042], [10.294, 6.996, 21.179], [6.764, 3.231, 17.513], [8.842, 5.264, 20.643], [2.507, 8.712, 24.527], [1.036, 8.715, 23.133], [4.887, 1.745, 19.292], [9.007, 8.723, 22.926], [2.509, 1.71, 24.526], [9.093, 8.684, 20.802], [2.436, 3.515, 20.803], [5.056, 7.024, 21.116], [1.361, 10.463, 24.947], [7.226, 9.348, 20.307], [2.508, 5.208, 24.524], [10.425, 3.461, 23.411], [1.371, 3.802, 12.528], [7.762, 5.214, 24.511], [3.806, 6.961, 24.897], [5.171, 6.962, 23.421], [9.962, 5.776, 16.83], [3.805, 10.461, 24.902], [10.314, 3.432, 21.116], [7.756, 6.992, 20.932], [4.939, 4.759, 19.081], [9.008, 1.712, 22.929], [7.299, 1.418, 19.692], [1.04, 5.211, 23.128], [5.169, 10.462, 23.423], [3.705, 5.209, 20.722], [2.403, 4.495, 15.25], [4.426, 10.459, 21.343], [7.761, 3.478, 21.168], [3.753, 8.716, 22.941], [10.017, 5.625, 18.98], [7.135, 3.975, 14.649], [4.972, 3.444, 21.308], [3.963, 3.097, 16.854], [6.283, 8.714, 23.127], [5.172, 3.461, 23.42], [1.174, 6.947, 19.41], [7.47, 4.938, 19.245], [6.285, 1.71, 23.134], [4.601, 5.951, 16.638], [10.426, 6.963, 23.409], [3.498, 8.632, 20.778], [9.058, 6.966, 24.879], [6.615, 10.46, 24.945], [7.76, 8.714, 24.512], [9.011, 5.214, 22.926], [6.339, 3.294, 19.682], [1.361, 3.462, 24.947], [9.056, 10.465, 24.889], [3.757, 1.709, 22.94], [2.012, 8.751, 19.539], [3.712, 1.778, 20.856], [9.433, 7.697, 16.383], [7.763, 1.711, 24.517], [10.423, 10.465, 23.414], [3.805, 3.458, 24.896], [3.091, 4.898, 17.188], [8.866, 1.777, 20.841], [6.285, 5.214, 23.126], [6.616, 3.466, 24.942], [1.364, 6.96, 24.942], [1.552, 3.407, 18.151], [9.056, 3.464, 24.882], [6.288, 5.653, 17.611], [3.757, 5.208, 22.94], [5.994, 0.062, 18.711], [1.039, 1.714, 23.132], [6.617, 6.964, 24.94], [9.878, 10.498, 21.281], [7.928, 9.58, 13.481], [1.99, 1.199, 19.895], [8.304, 9.713, 15.149], [1.357, 6.32, 17.231], [2.946, 10.441, 13.568], [2.608, 5.552, 19.102], [9.161, 10.373, 12.31], [2.502, 6.837, 21.124], [1.056, 2.704, 19.623], [3.961, 0.283, 11.98], [10.457, 10.357, 16.816], [5.083, 0.404, 16.994], [3.064, 1.127, 14.992], [7.915, 5.479, 16.52], [7.719, 10.068, 17.711], [7.809, 7.945, 13.154], [9.256, 9.264, 17.233], [9.991, 1.942, 19.152], [6.994, 4.166, 10.941], [8.27, 1.754, 15.657], [1.438, 5.104, 13.919], [2.145, 6.506, 13.331], [6.351, 7.787, 20.041], [9.833, 8.546, 18.903], [4.928, 8.89, 19.352], [4.423, 1.676, 16.016], [10.408, 5.526, 14.718], [1.325, 10.343, 13.1], [9.71, 3.707, 16.692], [8.022, 3.328, 16.198]]}, "structure_after_r2SCAN": {"cell_angstrom": [10.5, 10.5, 30.0], "elements": "O O Si O Si O Si O O O O Si O Si O O Si O O O O O O Si O O O O Si O O O Si Si Si O O Si O O Si O Si O O Si Si O O Si O Si Si O Si Si O O O O O O O O O O O Si O O Si Si O O Hf Hf O O O Hf Hf O O O O Hf Hf O Hf O Hf Hf O O O O O O O Hf Hf O O O O O O O O O Hf Hf O O O Hf Hf O O Hf O Hf O O O O Hf O Hf Hf O Hf Hf O O O O O Hf O Hf O O O Mo O O O Mo O O O Mo O O O O O O O Mo O O O Mo O Ge O O Ge O O O Mo", "tags": "000011001110110101010000001100001000010110110011101011110100011001001010111221221112122122212111212211112111122112121222212221112221122212121221111111111111111111111111111111", "positions_angstrom": [[2.664, 7.051, 7.269], [5.564, 3.476, 7.741], [6.219, 0.589, 6.771], [2.446, 10.055, 8.681], [5.52, 4.274, 11.312], [5.972, 0.47, 10.277], [6.163, 3.412, 6.24], [1.375, 8.033, 5.236], [9.92, 8.139, 11.34], [6.812, 6.837, 9.862], [0.256, 10.182, 9.929], [8.824, 4.387, 7.058], [5.134, 5.834, 11.498], [6.53, 3.0, 13.712], [7.292, 1.156, 7.883], [0.62, 5.658, 10.949], [5.41, 6.345, 5.747], [4.126, 7.187, 9.55], [6.736, 7.254, 5.437], [8.228, 9.831, 9.922], [0.376, 8.959, 7.488], [8.032, 5.595, 7.738], [9.531, 3.603, 8.298], [0.558, 3.048, 8.32], [3.46, 4.846, 8.319], [6.916, 9.828, 6.036], [3.902, 8.958, 14.441], [7.6, 2.311, 12.683], [0.179, 8.973, 5.889], [4.008, 6.889, 5.053], [3.392, 2.081, 8.341], [5.607, 4.732, 5.423], [0.597, 4.048, 11.16], [7.649, 8.38, 6.228], [3.836, 6.4, 8.196], [9.908, 4.815, 5.918], [5.872, 1.86, 5.774], [9.558, 9.653, 10.864], [5.21, 6.528, 7.345], [1.333, 7.816, 9.623], [8.154, 2.992, 11.324], [7.77, 8.082, 7.838], [5.387, 7.128, 10.571], [9.455, 6.721, 9.328], [9.162, 8.438, 5.59], [3.307, 0.58, 7.718], [7.97, 6.806, 8.763], [7.368, 7.671, 18.229], [8.254, 1.884, 10.165], [0.934, 4.253, 5.812], [9.613, 3.606, 11.569], [4.21, 3.451, 8.604], [7.407, 0.693, 9.494], [5.928, 1.924, 14.719], [1.102, 9.248, 8.897], [5.46, 10.129, 11.594], [0.987, 2.714, 5.19], [4.624, 3.525, 10.186], [1.383, 4.032, 7.341], [1.86, 5.415, 5.179], [4.829, 0.07, 7.467], [1.079, 3.195, 9.853], [6.482, 10.299, 12.872], [2.594, 0.757, 6.263], [7.766, 3.491, 6.259], [5.339, 3.602, 12.774], [0.278, 0.039, 5.383], [2.464, 6.873, 5.649], [5.414, 8.543, 11.314], [0.528, 1.597, 7.572], [0.116, 7.052, 10.361], [1.073, 1.298, 6.042], [10.9, 7.36, 21.011], [7.311, 3.473, 17.373], [9.479, 5.604, 20.466], [3.119, 9.069, 24.368], [1.649, 9.072, 22.974], [5.484, 2.178, 19.156], [9.62, 9.08, 22.767], [3.121, 2.067, 24.367], [9.683, 9.021, 20.638], [3.044, 3.907, 20.573], [5.662, 7.364, 21.002], [1.974, 10.82, 24.788], [7.783, 9.644, 20.21], [3.12, 5.565, 24.365], [11.037, 3.818, 23.252], [1.585, 3.916, 12.452], [8.374, 5.571, 24.352], [4.418, 7.318, 24.737], [5.783, 7.32, 23.262], [10.456, 6.053, 16.67], [4.417, 10.818, 24.742], [10.954, 3.78, 20.963], [8.359, 7.287, 20.751], [5.701, 5.202, 19.05], [9.62, 2.07, 22.77], [7.87, 1.731, 19.675], [1.652, 5.568, 22.969], [5.781, 10.819, 23.264], [4.334, 5.571, 20.529], [3.02, 4.958, 14.878], [5.058, 10.824, 21.104], [8.398, 3.849, 21.035], [4.366, 9.073, 22.782], [10.652, 5.994, 18.808], [7.36, 4.145, 14.526], [5.573, 3.796, 21.172], [4.368, 3.391, 16.701], [6.896, 9.07, 22.968], [5.784, 3.818, 23.261], [1.813, 7.284, 19.187], [8.212, 5.195, 18.992], [6.898, 2.068, 22.975], [5.169, 6.217, 16.52], [11.039, 7.32, 23.25], [4.088, 8.97, 20.607], [9.671, 7.323, 24.72], [7.228, 10.817, 24.786], [8.373, 9.071, 24.353], [9.624, 5.571, 22.767], [6.988, 3.653, 19.562], [1.973, 3.82, 24.788], [9.669, 10.822, 24.73], [4.37, 2.066, 22.781], [2.609, 9.103, 19.36], [4.299, 2.167, 20.69], [9.864, 7.968, 16.304], [8.375, 2.068, 24.357], [11.035, 10.822, 23.254], [4.418, 3.815, 24.737], [3.559, 5.248, 16.883], [9.49, 2.124, 20.693], [6.898, 5.571, 22.967], [7.228, 3.823, 24.783], [1.976, 7.317, 24.783], [2.059, 3.832, 17.96], [9.668, 3.821, 24.723], [6.883, 5.971, 17.445], [4.37, 5.565, 22.781], [6.517, 0.401, 18.716], [1.652, 2.07, 22.972], [7.23, 7.321, 24.781], [10.479, 10.842, 21.124], [8.101, 9.693, 13.534], [2.607, 1.576, 19.678], [8.504, 9.947, 15.188], [1.877, 6.613, 16.987], [3.208, 10.367, 13.839], [3.313, 5.954, 18.842], [9.31, 10.405, 12.291], [3.097, 7.167, 20.921], [1.647, 3.073, 19.432], [4.045, 0.196, 12.135], [10.86, 10.639, 16.559], [5.46, 0.631, 17.065], [3.372, 1.2, 15.132], [8.413, 5.727, 16.219], [8.216, 10.475, 17.675], [8.046, 8.038, 13.325], [9.673, 9.582, 17.08], [10.571, 2.318, 18.985], [7.094, 4.14, 10.892], [8.789, 2.07, 15.356], [1.859, 5.394, 13.635], [2.439, 6.747, 12.824], [6.948, 8.078, 19.879], [10.358, 8.94, 18.736], [5.512, 9.123, 19.19], [4.767, 1.848, 16.047], [10.92, 5.859, 14.551], [1.57, 10.06, 13.574], [10.188, 4.008, 16.488], [8.488, 3.602, 15.989]]}, "run_times": ["melt and quench of 2 cells with the learned potential PET-MAD, 64 runs (174 atoms): 3,781 to 7,024 s each on 4 vCPUs (AMD EPYC, Intel Xeon).", "r²SCAN relaxation, 128 runs (174 atoms): 132 to 1,080 s each on 16 vCPUs (AMD EPYC, Intel Xeon).", "HSE06 single point, 3 runs (174 atoms): 662 to 1,084 s each on 16 vCPUs (AMD EPYC, Intel Xeon)."]}